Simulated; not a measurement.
{"formula": "HfZrNi10", "space_group": "Pmmm", "property": "Bader charges", "method": {"name": "r²SCAN, with Bader's analysis of the density", "program": "our DFT code", "known_error": "In our tests on over 100 crystals, our DFT code's and VASP's mean charges of an element differed by 0.01 e in the median, and by about 0.3 e at most, in perchlorates, where our DFT code's match a calculation with all the electrons."}, "notes": ["Sites are numbered by element in the order of the structure's list, and are given only where an element's atoms differ by 0.05 e or more.", "A Bader charge is not an oxidation state: in a salt it's usually smaller, and in an alloy it also counts how the atoms share the space.", "Our own script averages the atoms' charges, and gives any maximum of the density on a bond between two like atoms of a non-metal or metalloid to those atoms.", "Electrons between the atoms, as in an electride, count as an atom's unless the density has a maximum there.", "The values leave out spin–orbit coupling."], "caution": "The crystal's structure or ground state is in some doubt; see the notes after the results.", "structure": {"cell": {"a": 3.91, "b": 4.691, "c": 8.126}, "sites": [["Hf", "1a", 0, 0, 0], ["Zr", "1g", 0, 0.5, 0.5], ["Ni", "1d", 0.5, 0, 0.5], ["Ni", "1f", 0.5, 0.5, 0], ["Ni", "2q", 0, 0, 0.3323], ["Ni", "2r", 0, 0.5, 0.1657], ["Ni", "4v", 0.5, 0.2489, 0.2486]], "relaxed_in": "r²SCAN", "starting_structure": "a calculated one from the Alexandria database"}, "values": {"mean_charges_e": {"Hf": 1.81, "Zr": 1.77, "Ni": -0.36}, "charges_of_unlike_sites_e": {"Ni1": -0.32, "Ni2": -0.31, "Ni3": -0.42, "Ni4": -0.43, "Ni5": -0.31}, "mean_basin_volumes_Å3": {"Hf": 13.5, "Zr": 13.6, "Ni": 12.2}}, "ground_state": {"method": "r²SCAN", "program": "our DFT code", "energy_above_hull_meV_per_atom": 48, "magnetic_order": "ferromagnetic"}, "notes_on_the_results": {"notes": ["The remaining notes are on the crystal's structure and ground state.", "DFT often gives a metal weak moments that the real one lacks, so this one's may not be real."]}, "run_times": {"this_property": ["Our DFT code, r²SCAN single point with Bader charges (12 atoms, 600 k-points, spin-polarised): 78 s on 16 vCPUs (Intel Xeon)."]}}